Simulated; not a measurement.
{"formula": "MnRuIrSi", "space_group": "F-43m", "property": "Mössbauer parameters", "of": {"nucleus": "99Ru"}, "method": {"name": "r²SCAN", "program": "dft", "known_error": "In our tests its isomer shifts missed 11 measured ones by 0.06 mm/s on average, of a range of 1.9."}, "notes": ["The parameters are for atoms at rest. Velocities are for the γ ray of 89.4 keV. The coupling is eQVzz, for the excited level's tabulated quadrupole moment Q of +231 mb (Stone, IAEA, INDC(NDS)-0833, 2021).", "The hyperfine field rests on the calculated magnetic order, leaves out its orbital and dipolar parts, which can be as large, and isn't given as a value. In our tests on two oxides, with parallel spins, it was 0.9 and 2.9 times the measured one.", "The isomer shift is against Ru metal, from the density at the nucleus by a straight line that is fitted to the measured shifts of 11 sites. Four of those are complex ions, which we calculated in salts of our own choice. We haven't compared this nucleus's calculated couplings with measured ones.", "Spin–orbit coupling is left out, which can move the gradients at and beside Ir. In our tests it moved some heavy elements' by next to nothing, and Bi's in Bi₂Se₃ by over half.", "The gradients are those of the magnetic state, whose order, uneven filling of the orbitals or slight distortion can give a site a gradient or an asymmetry that the structure's symmetry forbids.", "A range runs over a site's atoms, which the magnetic state makes differ.", "The remaining notes are on the crystal's structure and ground state.", "r²SCAN can give a metal moments that are too large, or that the real one lacks, and can choose the wrong order."], "caution": "Some of these results are doubtful; see the notes after them.", "values": {"sites": {"Ru": {"isomer_shift_mm_per_s": {"from": -0.52, "to": -0.47}, "quadrupole_coupling_mm_per_s": {"from": -0.03, "to": 0.14}, "Vzz_1e21_V_per_m2": {"from": -0.39, "to": 1.77}, "asymmetry": 0, "Vzz_axis": "along ⟨111⟩ (along its bonds to Mn and Si)", "contact_hyperfine_field_T": null}}}, "structure": {"cell": {"a": 5.933}, "sites": [["Mn", "4a", 0, 0, 0], ["Ru", "4c", 0.25, 0.25, 0.25], ["Ir", "4d", 0.75, 0.75, 0.75], ["Si", "4b", 0.5, 0.5, 0.5]], "relaxed_in": "r²SCAN", "starting_structure": "a calculated one from the Alexandria database"}, "ground_state": {"method": "r²SCAN", "program": "dft", "energy_above_hull_meV_per_atom": 10, "magnetic_order": "antiferromagnetic"}, "notes_on_the_results": {"notes": ["At Ru, a coarser mesh of k-points changes the quadrupole coupling by 0.01 mm/s.", "At Ru the calculation gives a contact hyperfine field of size 6.8 to 22.5 T.", "By Löwdin's projections, Ru's d orbitals hold 7.59 electrons, and dxy + dx²−y² − (dxz + dyz)/2 − dz² is +0.04, with z along the axis of Vzz. These counts move charge from anions to cations, so they compare only between sites with like neighbours, and to about 0.03 electron. A positive imbalance makes Vzz more positive, but uneven p orbitals, which aren't counted, often outweigh it.", "The structure's symmetry would allow no gradient at Ru, but the magnetic order, or a distortion too slight to be shown, breaks that symmetry.", "The remaining notes are on the crystal's structure and ground state.", "In its magnetic order, a distortion strains the crystal by up to 0.2% and shifts atoms by up to 0.03 Å, which is averaged out in the structure that is given."]}, "run_times": {"this_property": ["r²SCAN single point with electric field gradients, 2 runs (16 atoms, spin-polarised): 24 s (432 k-points) and 53 s (1,024 k-points) on 16 vCPUs (AMD EPYC).", "r²SCAN single point (16 atoms, 1,024 k-points, spin-polarised): 51 s on 16 vCPUs (AMD EPYC).", "Together these used 34 vCPU-minutes."]}}